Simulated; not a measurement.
{"formula": "Ti2CoNiIr2Al2", "space_group": "P-4m2", "property": "Bader charges", "method": {"name": "r²SCAN, with Bader's analysis of the density", "program": "our DFT code", "known_error": "In our tests on over 100 crystals, our DFT code's and VASP's mean charges of an element differed by 0.01 e in the median, and by about 0.3 e at most, in perchlorates, where our DFT code's match a calculation with all the electrons."}, "notes": ["Sites are numbered by element in the order of the structure's list, and are given only where an element's atoms differ by 0.05 e or more.", "A Bader charge is not an oxidation state: in a salt it's usually smaller, and in an alloy it also counts how the atoms share the space.", "Our own script averages the atoms' charges, and gives any maximum of the density on a bond between two like atoms of a non-metal or metalloid to those atoms.", "Electrons between the atoms, as in an electride, count as an atom's unless the density has a maximum there.", "The values leave out spin–orbit coupling.", "The remaining notes are on the crystal's structure and ground state.", "r²SCAN can give a metal moments that are too large, or that the real one lacks, and can choose the wrong order."], "structure": {"cell": {"a": 4.24, "c": 6.002}, "sites": [["Ti", "2g", 0, 0.5, 0.2487], ["Co", "1a", 0, 0, 0], ["Ni", "1c", 0.5, 0.5, 0.5], ["Ir", "1b", 0.5, 0.5, 0], ["Ir", "1d", 0, 0, 0.5], ["Al", "2g", 0, 0.5, 0.7502]], "relaxed_in": "r²SCAN", "starting_structure": "a calculated one from the Open Quantum Materials Database"}, "values": {"mean_charges_e": {"Ti": 1.51, "Co": -0.6, "Ni": -0.7, "Ir": -2.83, "Al": 1.97}, "charges_of_unlike_sites_e": {"Ir1": -2.86, "Ir2": -2.8}, "mean_basin_volumes_Å3": {"Ti": 8.8, "Co": 14.1, "Ni": 14.2, "Ir": 25.4, "Al": 5.6}}, "ground_state": {"method": "r²SCAN", "program": "our DFT code", "energy_above_hull_meV_per_atom": 0, "magnetic_order": "antiferromagnetic"}, "run_times": {"this_property": ["Our DFT code, r²SCAN single point with Bader charges (16 atoms, 392 k-points, spin-polarised): 80 s on 16 vCPUs (AMD EPYC)."]}}